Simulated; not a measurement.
{"formula": "HgCd3Te4", "space_group": "P-4m2", "property": "orbital make-up of the electronic states", "method": {"name": "r²SCAN+rVV10, with Löwdin's projections of the states", "program": "our DFT code", "known_error": "In our tests on 61 crystals, our DFT code and VASP agreed within 0.05 eV on a centre and 1 point on a share nine times in ten, but another choice of orbitals often changes a share by 10 to 60% of itself, and typically moves a centre by 0.1 eV, or by 0.3 for an early metal's d and 0.7 for a metal's p."}, "notes": ["Our DFT code projects the states on free atoms' orbitals, made orthogonal by Löwdin's method, and our own script averages over energy, so counts and shares are approximate.", "A shell's centre is the mean energy of the middle 80% of its filled states, over all its element's atoms, and its marks are the means around their 10% and 90% points. Its count includes its share of the bonds, so a formally empty shell has one too.", "In our tests against measurement (in arXiv:1505.05245 and arXiv:2007.11150), r²SCAN put the d states of Zn and Cd 1.6 to 3.2 eV too high.", "Energies are from the valence-band top, and states are counted down to −17 eV. A shell may have gaps between its marks, so its centre is a mean and needn't be a level. Weight in a distant band can pull a mark far out, and the centre too.", "The shares of the highest filled and the lowest empty state are means over any states that are degenerate with them. Those within 0.3 eV can differ, since a flatter band nearby can outweigh that state.", "These states are calculated without spin–orbit coupling, which would split Hg 5d and Te 5p, and could mix or swap the make-up of the band edges.", "The remaining notes are on the crystal's structure and ground state.", "The ground state's two gaps alone don't show whether spin–orbit coupling has inverted the bands.", "Without spin–orbit coupling, a narrow gap in r²SCAN+rVV10 of a compound of Sb, Te, Hg or Tl can be too wide as well as too narrow.", "With spin–orbit coupling a gap in r²SCAN+rVV10 is usually too narrow, unless the bands are inverted, so it needn't be nearer the real one than the gap without."], "caution": "Some of these results are doubtful; see the notes after them.", "structure": {"cell": {"a": 4.611, "c": 13.03}, "sites": [["Hg", "1a", 0, 0, 0], ["Cd", "1d", 0, 0, 0.5], ["Cd", "2f", 0.5, 0.5, 0.2501], ["Te", "2g", 0, 0.5, 0.1256], ["Te", "2g", 0, 0.5, 0.625]], "relaxed_in": "r²SCAN+rVV10", "starting_structure": "a calculated one from the Alexandria database"}, "values": {"filled_shells": {"Hg 5d": {"electrons_per_atom": 10.0, "centre_eV": -6.72, "lower_mark_eV": -7.0, "upper_mark_eV": -6.1}, "Cd 4d": {"electrons_per_atom": 10.0, "centre_eV": -8.44, "lower_mark_eV": -8.6, "upper_mark_eV": -8.1}, "Te 5s": {"electrons_per_atom": 1.9, "centre_eV": -10.96, "lower_mark_eV": -11.4, "upper_mark_eV": -7.3}, "Te 5p": {"electrons_per_atom": 5.0, "centre_eV": -2.11, "lower_mark_eV": -4.8, "upper_mark_eV": -0.8}}, "shares_within_0.3_eV_of_the_valence_band_top_percent": {"Te 5p": 91, "Hg 5d": 3, "Cd 4d": 3, "the rest": 3}, "shares_within_0.3_eV_of_the_conduction_band_bottom_percent": {"Te 5s": 23, "Te 5p": 15, "the rest": 62}, "shares_of_the_highest_filled_state_percent": {"Te 5p": 92, "Hg 5d": 3, "Cd 4d": 3, "the rest": 2}, "shares_of_the_lowest_empty_state_percent": {"Te 5s": 27, "Te 5p": 4, "the rest": 69}}, "ground_state": {"method": "r²SCAN+rVV10", "program": "our DFT code", "energy_above_hull_meV_per_atom": 3, "magnetic_order": "none"}, "notes_on_the_results": {"notes": ["At the conduction-band bottom the band is so light that few k-points lie near it, so the shares within 0.3 eV of it may be off by 10 points.", "The rest of the states lies in shells that aren't named, such as most elements' outer s, or in no orbital, as between the atoms. At the conduction-band bottom it is so large that the named shells are a poor description. Most metals' empty p shells aren't projected on, so their neighbours' counts and shares take in part of that weight."]}, "run_times": {"this_property": ["Our DFT code, r²SCAN+rVV10 single point with density of states (8 atoms, 147 k-points, 720-point k-mesh for the density of states): 23 s on 16 vCPUs (AMD EPYC)."]}}